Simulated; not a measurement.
{"formula": "BaCa3Mg4", "space_group": "P4/mmm", "property": "Bader charges", "method": {"name": "r²SCAN, with Bader's analysis of the density", "program": "our DFT code", "known_error": "In our tests on over 100 crystals, our DFT code's and VASP's mean charges of an element differed by 0.01 e in the median, and by about 0.3 e at most, in perchlorates, where our DFT code's match a calculation with all the electrons."}, "notes": ["A Bader charge is not an oxidation state: in a salt it's usually smaller, and in an alloy it also counts how the atoms share the space.", "Our own script averages the atoms' charges, and gives any maximum of the density on a bond between two like atoms of a non-metal or metalloid to those atoms.", "Electrons between the atoms, as in an electride, count as an atom's unless the density has a maximum there."], "values": {"mean_charges_e": {"Ba": 0.83, "Ca": 1.19, "Mg": -1.1}, "mean_basin_volumes_Å3": {"Ba": 34.2, "Ca": 19.2, "Mg": 44.9}}, "structure": {"cell": {"a": 5.81, "c": 8.037}, "sites": [["Ba", "1a", 0, 0, 0], ["Ca", "1b", 0, 0, 0.5], ["Ca", "1c", 0.5, 0.5, 0], ["Ca", "1d", 0.5, 0.5, 0.5], ["Mg", "4i", 0, 0.5, 0.2709]], "relaxed_in": "r²SCAN", "starting_structure": "a calculated one from the Alexandria database"}, "ground_state": {"method": "r²SCAN", "program": "our DFT code", "energy_above_hull_meV_per_atom": 49, "magnetic_order": "none"}, "run_times": {"this_property": ["Our DFT code, r²SCAN single point with Bader charges (8 atoms, 360 k-points): 20 s on 4 vCPUs (AMD EPYC)."]}}